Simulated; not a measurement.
{"material": "amorphous Sr₀.₆La₀.₄O₀.₈₇N₀.₂₂ on GaN", "family": "amorphous insulators on GaN and silicon carbide", "design": {"channel": "GaN", "host": "Sr", "guest": "La", "share": 0.4, "nitrogen": 0.2}, "what": "one periodic stack of amorphous Sr₀.₆La₀.₄O₀.₈₇N₀.₂₂ and GaN(0001), with two interfaces", "formula": "Ga120La20Sr30H18N132O51", "method": "Quenched from the melt with the learned potential PET-MAD, and partly relaxed in r²SCAN with the channel's inner planes held. The barriers use this stack's line-up, HSE06 edges for the channel, and dielectric-dependent PBE0 edges for the vibrating glass. The channel is two mirrored halves, whose backs are capped with hydrogen and face each other across a gap.", "check_against_measurements": {"summary": "Barriers for holes were compared with 18 photoemission values from three groups, mostly of simple oxides on GaN. A change of insulator within one group's values was 0.63 eV off, against 1.03 eV for predicting no change, but among the metal oxides alone it was hardly better than predicting no change. Barriers for electrons failed the same check (1.6 eV off, no better than no change), and oxynitrides, the interface's own dipole and the other properties are unchecked.", "properties": {"barrier for holes": {"bar": "missed, with an error in a change of 0.63 eV, where 0.5 was allowed and predicting no change gives 1.03", "least_change_taken_as_resolved": "0.65 eV"}}, "failed": {"barrier for electrons": "an error in a change of 1.63 eV, against a bar of 0.50 and 1.60 for predicting no change"}}, "known_limit": "Against 12 measured cases on GaN and SiC, ten of this method's conduction edges were within about 0.8 eV, as often high as low. MgO's was about 3 eV too low, and that of an oxide of Al and Ti 1.5 eV too high. So a change in the barrier for electrons between insulators was no better than predicting none.", "caveats": ["By our own rule, a cell is partly crystallised if its cations' strongest Bragg peak is over half a perfect crystal's. Glassy ones have 0.15 to 0.4 of it, and some lie between.", "The hybrid's gaps of these glasses can miss those of real films by about 2 eV either way. Silica's is 9.9 eV against a measured 8.9 (Afanas'ev and Stesmans, 2000), and MgO's barriers on GaN are 2.3 eV for holes and 0.1 for electrons, against a measured 1.2 and 2.8 (Supardan and colleagues, 2019)."], "quench_ps": 13.8, "partly_crystallised": false, "strongest_bragg_peak_of_the_cations": 0.362, "barriers_ev": {"electrons": 0.143, "holes": -0.866}, "r2scan_gap_at_one_k_point_ev": 0.925, "largest_force_left_ev_angstrom": 0.353, "structure_from_learned_potential": {"lattice_angstrom": [[9.567, 5.524, 0.0], [-9.567, 5.524, 0.0], [0.0, 0.0, 52.382]], "sites_fractional": [["Ga", 0.0111, 0.5, 0.5346], ["Ga", 0.1677, 0.8364, 0.5378], ["Ga", 0.0013, 0.0203, 0.5331], ["Ga", 0.1428, 0.3082, 0.5334], ["Ga", 0.3287, 0.6635, 0.5275], ["Ga", 0.339, 0.1666, 0.5376], ["Ga", 0.4957, 0.5032, 0.5368], ["Ga", 0.6595, 0.8481, 0.5354], ["Ga", 0.5221, 0.9942, 0.5381], ["Ga", 0.6877, 0.3379, 0.5406], ["Ga", 0.8337, 0.6822, 0.5379], ["Ga", 0.8507, 0.1665, 0.5347], ["N", 0.1667, 0.6732, 0.5224], ["N", 0.3461, 0.9998, 0.5269], ["N", 0.1795, 0.167, 0.5212], ["N", 0.3207, 0.4891, 0.5247], ["N", 0.4925, 0.8272, 0.52], ["N", 0.5102, 0.3387, 0.527], ["N", 0.6619, 0.6738, 0.5254], ["N", 0.8284, 0.9957, 0.5206], ["N", 0.6779, 0.1696, 0.525], ["N", 0.8432, 0.5131, 0.5259], ["N", 0.0039, 0.846, 0.525], ["N", 0.9986, 0.3363, 0.5201], ["Ga", 0.1644, 0.6677, 0.4849], ["Ga", 0.3357, 0.9998, 0.4876], ["Ga", 0.169, 0.1662, 0.4847], ["Ga", 0.3322, 0.4966, 0.4854], ["Ga", 0.5012, 0.835, 0.4838], ["Ga", 0.502, 0.3334, 0.4877], ["Ga", 0.6667, 0.6683, 0.4869], ["Ga", 0.8324, 0.9994, 0.4844], ["Ga", 0.6682, 0.1678, 0.4871], ["Ga", 0.8336, 0.5013, 0.4874], ["Ga", 0.0003, 0.8347, 0.4868], ["Ga", 0.9991, 0.3337, 0.4841], ["N", 0.0, 0.5, 0.4738], ["N", 0.1667, 0.8333, 0.4738], ["N", 0.0, 0.0, 0.4738], ["N", 0.1667, 0.3333, 0.4738], ["N", 0.3333, 0.6667, 0.4738], ["N", 0.3333, 0.1667, 0.4738], ["N", 0.5, 0.5, 0.4738], ["N", 0.6667, 0.8333, 0.4738], ["N", 0.5, 0.0, 0.4738], ["N", 0.6667, 0.3333, 0.4738], ["N", 0.8333, 0.6667, 0.4738], ["N", 0.8333, 0.1667, 0.4738], ["Ga", 0.0, 0.5, 0.4365], ["Ga", 0.1667, 0.8333, 0.4365], ["Ga", 0.0, 0.0, 0.4365], ["Ga", 0.1667, 0.3333, 0.4365], ["Ga", 0.3333, 0.6667, 0.4365], ["Ga", 0.3333, 0.1667, 0.4365], ["Ga", 0.5, 0.5, 0.4365], ["Ga", 0.6667, 0.8333, 0.4365], ["Ga", 0.5, 0.0, 0.4365], ["Ga", 0.6667, 0.3333, 0.4365], ["Ga", 0.8333, 0.6667, 0.4365], ["Ga", 0.8333, 0.1667, 0.4365], ["N", 0.1667, 0.6667, 0.4242], ["N", 0.3333, 1.0, 0.4242], ["N", 0.1667, 0.1667, 0.4242], ["N", 0.3333, 0.5, 0.4242], ["N", 0.5, 0.8333, 0.4242], ["N", 0.5, 0.3333, 0.4242], ["N", 0.6667, 0.6667, 0.4242], ["N", 0.8333, 1.0, 0.4242], ["N", 0.6667, 0.1667, 0.4242], ["N", 0.8333, 0.5, 0.4242], ["N", 0.0, 0.8333, 0.4242], ["N", 1.0, 0.3333, 0.4242], ["Ga", 0.1667, 0.6667, 0.3869], ["Ga", 0.3333, 1.0, 0.3869], ["Ga", 0.1667, 0.1667, 0.3869], ["Ga", 0.3333, 0.5, 0.3869], ["Ga", 0.5, 0.8333, 0.3869], ["Ga", 0.5, 0.3333, 0.3869], ["Ga", 0.6667, 0.6667, 0.3869], ["Ga", 0.8333, 1.0, 0.3869], ["Ga", 0.6667, 0.1667, 0.3869], ["Ga", 0.8333, 0.5, 0.3869], ["Ga", 0.0, 0.8333, 0.3869], ["Ga", 1.0, 0.3333, 0.3869], ["N", 0.0, 0.5, 0.3747], ["N", 0.1667, 0.8333, 0.3747], ["N", 0.0, 0.0, 0.3747], ["N", 0.1667, 0.3333, 0.3747], ["N", 0.3333, 0.6667, 0.3747], ["N", 0.3333, 0.1667, 0.3747], ["N", 0.5, 0.5, 0.3747], ["N", 0.6667, 0.8333, 0.3747], ["N", 0.5, 0.0, 0.3747], ["N", 0.6667, 0.3333, 0.3747], ["N", 0.8333, 0.6667, 0.3747], ["N", 0.8333, 0.1667, 0.3747], ["Ga", 0.0, 0.5, 0.3373], ["Ga", 0.1667, 0.8333, 0.3373], ["Ga", 0.0, 0.0, 0.3373], ["Ga", 0.1667, 0.3333, 0.3373], ["Ga", 0.3333, 0.6667, 0.3373], ["Ga", 0.3333, 0.1667, 0.3373], ["Ga", 0.5, 0.5, 0.3373], ["Ga", 0.6667, 0.8333, 0.3373], ["Ga", 0.5, 0.0, 0.3373], ["Ga", 0.6667, 0.3333, 0.3373], ["Ga", 0.8333, 0.6667, 0.3373], ["Ga", 0.8333, 0.1667, 0.3373], ["N", 0.1667, 0.6667, 0.3251], ["N", 0.3333, 1.0, 0.3251], ["N", 0.1667, 0.1667, 0.3251], ["N", 0.3333, 0.5, 0.3251], ["N", 0.5, 0.8333, 0.3251], ["N", 0.5, 0.3333, 0.3251], ["N", 0.6667, 0.6667, 0.3251], ["N", 0.8333, 1.0, 0.3251], ["N", 0.6667, 0.1667, 0.3251], ["N", 0.8333, 0.5, 0.3251], ["N", 0.0, 0.8333, 0.3251], ["N", 1.0, 0.3333, 0.3251], ["H", 0.3333, 1.0, 0.3056], ["H", 0.1667, 0.1667, 0.3056], ["H", 0.3333, 0.5, 0.3056], ["H", 0.5, 0.8333, 0.3056], ["H", 0.6667, 0.6667, 0.3056], ["H", 0.6667, 0.1667, 0.3056], ["H", 0.8333, 0.5, 0.3056], ["H", 0.0, 0.8333, 0.3056], ["H", 1.0, 0.3333, 0.3056], ["Ga", 0.0108, 0.5003, 0.9978], ["Ga", 0.1552, 0.8298, 0.9975], ["Ga", 0.9983, 0.9975, 0.0084], ["Ga", 0.155, 0.3117, 0.999], ["Ga", 0.3372, 0.6646, 0.0065], ["Ga", 0.3434, 0.1606, 0.0007], ["Ga", 0.5166, 0.4953, 0.0001], ["Ga", 0.6754, 0.8312, 0.9998], ["Ga", 0.4896, 0.9864, 0.9983], ["Ga", 0.6657, 0.3468, 0.0016], ["Ga", 0.8135, 0.6433, 0.9999], ["Ga", 0.823, 0.1698, 0.9984], ["N", 0.1701, 0.6697, 0.0114], ["N", 0.3251, 0.9869, 0.0119], ["N", 0.173, 0.1592, 0.0134], ["N", 0.3336, 0.4901, 0.0069], ["N", 0.5075, 0.8306, 0.0125], ["N", 0.4948, 0.3281, 0.015], ["N", 0.6645, 0.6661, 0.0142], ["N", 0.8329, 0.0061, 0.0119], ["N", 0.6535, 0.1648, 0.0107], ["N", 0.8461, 0.4977, 0.0128], ["N", 0.9853, 0.8208, 0.0114], ["N", 0.9989, 0.3293, 0.0112], ["Ga", 0.1645, 0.6671, 0.0498], ["Ga", 0.3325, 0.9982, 0.0493], ["Ga", 0.1701, 0.1679, 0.0509], ["Ga", 0.3339, 0.4972, 0.0501], ["Ga", 0.5031, 0.8357, 0.0503], ["Ga", 0.4995, 0.3323, 0.0512], ["Ga", 0.667, 0.6673, 0.0506], ["Ga", 0.8309, 0.0012, 0.0504], ["Ga", 0.6644, 0.1665, 0.0489], ["Ga", 0.8354, 0.4996, 0.05], ["Ga", 0.9984, 0.8291, 0.0501], ["Ga", 0.9989, 0.333, 0.049], ["N", 0.0, 0.5, 0.0618], ["N", 0.1667, 0.8333, 0.0618], ["N", 0.0, 0.0, 0.0618], ["N", 0.1667, 0.3333, 0.0618], ["N", 0.3333, 0.6667, 0.0618], ["N", 0.3333, 0.1667, 0.0618], ["N", 0.5, 0.5, 0.0618], ["N", 0.6667, 0.8333, 0.0618], ["N", 0.5, 0.0, 0.0618], ["N", 0.6667, 0.3333, 0.0618], ["N", 0.8333, 0.6667, 0.0618], ["N", 0.8333, 0.1667, 0.0618], ["Ga", 0.0, 0.5, 0.0992], ["Ga", 0.1667, 0.8333, 0.0992], ["Ga", 0.0, 0.0, 0.0992], ["Ga", 0.1667, 0.3333, 0.0992], ["Ga", 0.3333, 0.6667, 0.0992], ["Ga", 0.3333, 0.1667, 0.0992], ["Ga", 0.5, 0.5, 0.0992], ["Ga", 0.6667, 0.8333, 0.0992], ["Ga", 0.5, 0.0, 0.0992], ["Ga", 0.6667, 0.3333, 0.0992], ["Ga", 0.8333, 0.6667, 0.0992], ["Ga", 0.8333, 0.1667, 0.0992], ["N", 0.1667, 0.6667, 0.1114], ["N", 0.3333, 1.0, 0.1114], ["N", 0.1667, 0.1667, 0.1114], ["N", 0.3333, 0.5, 0.1114], ["N", 0.5, 0.8333, 0.1114], ["N", 0.5, 0.3333, 0.1114], ["N", 0.6667, 0.6667, 0.1114], ["N", 0.8333, 1.0, 0.1114], ["N", 0.6667, 0.1667, 0.1114], ["N", 0.8333, 0.5, 0.1114], ["N", 0.0, 0.8333, 0.1114], ["N", 1.0, 0.3333, 0.1114], ["Ga", 0.1667, 0.6667, 0.1487], ["Ga", 0.3333, 1.0, 0.1487], ["Ga", 0.1667, 0.1667, 0.1487], ["Ga", 0.3333, 0.5, 0.1487], ["Ga", 0.5, 0.8333, 0.1487], ["Ga", 0.5, 0.3333, 0.1487], ["Ga", 0.6667, 0.6667, 0.1487], ["Ga", 0.8333, 1.0, 0.1487], ["Ga", 0.6667, 0.1667, 0.1487], ["Ga", 0.8333, 0.5, 0.1487], ["Ga", 0.0, 0.8333, 0.1487], ["Ga", 1.0, 0.3333, 0.1487], ["N", 0.0, 0.5, 0.161], ["N", 0.1667, 0.8333, 0.161], ["N", 0.0, 0.0, 0.161], ["N", 0.1667, 0.3333, 0.161], ["N", 0.3333, 0.6667, 0.161], ["N", 0.3333, 0.1667, 0.161], ["N", 0.5, 0.5, 0.161], ["N", 0.6667, 0.8333, 0.161], ["N", 0.5, 0.0, 0.161], ["N", 0.6667, 0.3333, 0.161], ["N", 0.8333, 0.6667, 0.161], ["N", 0.8333, 0.1667, 0.161], ["Ga", 0.0, 0.5, 0.1983], ["Ga", 0.1667, 0.8333, 0.1983], ["Ga", 0.0, 0.0, 0.1983], ["Ga", 0.1667, 0.3333, 0.1983], ["Ga", 0.3333, 0.6667, 0.1983], ["Ga", 0.3333, 0.1667, 0.1983], ["Ga", 0.5, 0.5, 0.1983], ["Ga", 0.6667, 0.8333, 0.1983], ["Ga", 0.5, 0.0, 0.1983], ["Ga", 0.6667, 0.3333, 0.1983], ["Ga", 0.8333, 0.6667, 0.1983], ["Ga", 0.8333, 0.1667, 0.1983], ["N", 0.1667, 0.6667, 0.2105], ["N", 0.3333, 1.0, 0.2105], ["N", 0.1667, 0.1667, 0.2105], ["N", 0.3333, 0.5, 0.2105], ["N", 0.5, 0.8333, 0.2105], ["N", 0.5, 0.3333, 0.2105], ["N", 0.6667, 0.6667, 0.2105], ["N", 0.8333, 1.0, 0.2105], ["N", 0.6667, 0.1667, 0.2105], ["N", 0.8333, 0.5, 0.2105], ["N", 0.0, 0.8333, 0.2105], ["N", 1.0, 0.3333, 0.2105], ["H", 0.3333, 1.0, 0.23], ["H", 0.1667, 0.1667, 0.23], ["H", 0.3333, 0.5, 0.23], ["H", 0.5, 0.8333, 0.23], ["H", 0.6667, 0.6667, 0.23], ["H", 0.6667, 0.1667, 0.23], ["H", 0.8333, 0.5, 0.23], ["H", 0.0, 0.8333, 0.23], ["H", 1.0, 0.3333, 0.23], ["Sr", 0.651, 0.9664, 0.9394], ["Sr", 0.9019, 0.7263, 0.7759], ["O", 0.8328, 0.7152, 0.5731], ["O", 0.8098, 0.2621, 0.7207], ["Sr", 0.9929, 0.6388, 0.9288], ["O", 0.4678, 0.5186, 0.5721], ["O", 0.5324, 0.5219, 0.8421], ["O", 0.8364, 0.0979, 0.7852], ["La", 0.6505, 0.6301, 0.9373], ["Sr", 0.2236, 0.4193, 0.5866], ["Sr", 0.9793, 0.9655, 0.9443], ["O", 0.0626, 0.2961, 0.8447], ["Sr", 0.8734, 0.7789, 0.646], ["La", 0.5059, 0.7052, 0.8224], ["La", 0.7226, 0.6816, 0.7111], ["N", 0.7325, 0.8247, 0.6777], ["N", 0.6327, 0.9313, 0.8507], ["O", 0.8504, 0.3823, 0.9144], ["Sr", 0.6205, 0.2966, 0.7042], ["O", 0.4369, 0.2435, 0.7329], ["O", 0.6714, 0.5555, 0.6235], ["O", 0.1134, 0.8424, 0.9631], ["O", 0.106, 0.2488, 0.7347], ["O", 0.5445, 0.0807, 0.91], ["La", 0.0543, 0.3451, 0.653], ["Sr", 0.6608, 0.872, 0.7654], ["O", 0.7917, 0.5277, 0.7458], ["O", 0.9483, 0.9743, 0.8523], ["Sr", 0.3079, 0.6417, 0.9401], ["N", 0.2164, 0.4079, 0.9175], ["Sr", 0.7698, 0.8506, 0.882], ["O", 0.2993, 0.2912, 0.7797], ["La", 0.3075, 0.3256, 0.7099], ["Sr", 0.5602, 0.4684, 0.7633], ["O", 0.6613, 0.6884, 0.7908], ["O", 0.1706, 0.5408, 0.6793], ["O", 0.1436, 0.815, 0.5729], ["N", 0.6509, 0.2634, 0.8541], ["O", 0.5344, 0.7303, 0.9118], ["La", 0.3144, 0.9726, 0.9379], ["O", 0.788, 0.178, 0.9641], ["Sr", 0.7405, 0.3912, 0.6442], ["La", 0.7643, 0.1997, 0.8847], ["La", 0.7078, 0.449, 0.8254], ["N", 0.4704, 0.5647, 0.726], ["O", 0.8557, 0.7536, 0.9188], ["O", 0.3608, 0.9685, 0.8525], ["Sr", 0.4466, 0.2013, 0.8798], ["O", 0.2697, 0.1889, 0.8552], ["O", 0.0567, 0.5198, 0.9631], ["Sr", 0.2486, 0.7224, 0.646], ["Sr", 0.0973, 0.1726, 0.883], ["O", 0.9609, 0.5858, 0.8114], ["N", 0.6124, 0.9338, 0.5663], ["La", 0.3669, 0.1294, 0.7716], ["O", 0.2476, 0.3545, 0.6292], ["O", 0.0711, 0.496, 0.568], ["Sr", 0.9086, 0.1006, 0.7082], ["La", 0.9938, 0.3126, 0.9381], ["Sr", 0.1463, 0.9559, 0.8363], ["La", 0.5462, 0.0651, 0.8227], ["Sr", 0.7976, 0.3048, 0.7664], ["O", 0.3197, 0.1598, 0.5732], ["O", 0.8093, 0.1974, 0.6442], ["N", 0.7276, 0.3457, 0.5767], ["O", 0.2368, 0.7669, 0.9139], ["O", 0.719, 0.827, 0.9655], ["Sr", 0.9718, 0.5185, 0.7136], ["Sr", 0.0384, 0.0818, 0.7673], ["O", 0.205, 0.0946, 0.9193], ["O", 0.853, 0.8816, 0.7405], ["O", 0.2494, 0.5433, 0.8052], ["O", 0.0025, 0.5241, 0.6285], ["N", 0.5883, 0.2715, 0.7944], ["Sr", 0.349, 0.9869, 0.5951], ["La", 0.6403, 0.934, 0.6533], ["O", 0.8694, 0.0763, 0.9103], ["O", 0.4733, 0.8659, 0.794], ["O", 0.1462, 0.934, 0.6283], ["O", 0.4025, 0.1729, 0.9667], ["La", 0.9454, 0.5771, 0.5889], ["N", 0.1545, 0.9426, 0.7873], ["Sr", 0.2198, 0.7436, 0.7836], ["O", 0.4772, 0.731, 0.6268], ["La", 0.5368, 0.3613, 0.5916], ["O", 0.8127, 0.9166, 0.6157], ["N", 0.003, 0.1686, 0.5609], ["O", 0.3223, 0.6373, 0.8569], ["La", 0.3161, 0.302, 0.9414], ["O", 0.5237, 0.4066, 0.9153], ["La", 0.6318, 0.7481, 0.5925], ["Sr", 0.2362, 0.4619, 0.7605], ["Sr", 0.41, 0.5121, 0.8836], ["Sr", 0.7954, 0.1498, 0.5935], ["La", 0.2728, 0.1634, 0.6471], ["O", 0.4348, 0.874, 0.6736], ["N", 0.7779, 0.2748, 0.8418], ["O", 0.111, 0.1991, 0.677], ["O", 0.1779, 0.6312, 0.7431], ["La", 0.8644, 0.093, 0.8289], ["Sr", 0.298, 0.345, 0.8235], ["La", 0.4173, 0.8447, 0.8795], ["Sr", 0.6446, 0.2932, 0.9418], ["La", 0.0924, 0.5086, 0.8371], ["O", 0.1067, 0.2253, 0.9668], ["Sr", 0.0261, 0.9558, 0.589], ["Sr", 0.4894, 0.542, 0.6511], ["N", 0.6667, 0.4916, 0.9746], ["Sr", 0.3552, 0.7036, 0.7083], ["O", 0.4453, 0.9093, 0.9652], ["O", 0.4422, 0.3217, 0.6752], ["O", 0.7898, 0.535, 0.6846], ["O", 0.4702, 0.199, 0.6239]]}, "structure_after_r2scan": {"lattice_angstrom": [[9.567, 5.524, 0.0], [-9.567, 5.524, 0.0], [0.0, 0.0, 52.382]], "sites_fractional": [["Ga", 0.008, 0.4981, 0.5336], ["Ga", 0.1651, 0.8342, 0.5377], ["Ga", 0.9984, 0.0192, 0.5337], ["Ga", 0.1404, 0.3078, 0.5363], ["Ga", 0.3261, 0.6619, 0.5278], ["Ga", 0.3355, 0.1627, 0.5373], ["Ga", 0.4918, 0.5013, 0.5368], ["Ga", 0.6575, 0.8462, 0.5352], ["Ga", 0.5208, 0.9925, 0.5379], ["Ga", 0.6844, 0.3355, 0.5404], ["Ga", 0.8317, 0.68, 0.5378], ["Ga", 0.8477, 0.1628, 0.5347], ["N", 0.1648, 0.6721, 0.522], ["N", 0.3435, 0.9971, 0.5262], ["N", 0.1772, 0.1674, 0.5218], ["N", 0.3182, 0.4879, 0.5245], ["N", 0.4905, 0.8251, 0.5198], ["N", 0.5074, 0.3368, 0.5268], ["N", 0.6599, 0.6718, 0.5252], ["N", 0.8256, 0.9927, 0.5202], ["N", 0.6764, 0.1681, 0.5247], ["N", 0.8407, 0.5115, 0.5255], ["N", 0.0019, 0.8449, 0.5249], ["N", 0.9977, 0.3333, 0.5203], ["Ga", 0.1648, 0.6681, 0.4849], ["Ga", 0.3355, 0.9991, 0.4878], ["Ga", 0.1688, 0.167, 0.4855], ["Ga", 0.331, 0.4956, 0.4859], ["Ga", 0.5006, 0.8345, 0.484], ["Ga", 0.5015, 0.333, 0.4879], ["Ga", 0.6663, 0.668, 0.4871], ["Ga", 0.8325, 0.9994, 0.4844], ["Ga", 0.6681, 0.1675, 0.4872], ["Ga", 0.8331, 0.5013, 0.4874], ["Ga", 0.0003, 0.8351, 0.4871], ["Ga", 0.9997, 0.333, 0.4846], ["N", 0.0, 0.5, 0.4738], ["N", 0.1667, 0.8333, 0.4738], ["N", 0.0, 0.0, 0.4738], ["N", 0.1667, 0.3333, 0.4738], ["N", 0.3333, 0.6667, 0.4738], ["N", 0.3333, 0.1667, 0.4738], ["N", 0.5, 0.5, 0.4738], ["N", 0.6667, 0.8333, 0.4738], ["N", 0.5, 0.0, 0.4738], ["N", 0.6667, 0.3333, 0.4738], ["N", 0.8333, 0.6667, 0.4738], ["N", 0.8333, 0.1667, 0.4738], ["Ga", 0.0, 0.5, 0.4365], ["Ga", 0.1667, 0.8333, 0.4365], ["Ga", 0.0, 0.0, 0.4365], ["Ga", 0.1667, 0.3333, 0.4365], ["Ga", 0.3333, 0.6667, 0.4365], ["Ga", 0.3333, 0.1667, 0.4365], ["Ga", 0.5, 0.5, 0.4365], ["Ga", 0.6667, 0.8333, 0.4365], ["Ga", 0.5, 0.0, 0.4365], ["Ga", 0.6667, 0.3333, 0.4365], ["Ga", 0.8333, 0.6667, 0.4365], ["Ga", 0.8333, 0.1667, 0.4365], ["N", 0.1667, 0.6667, 0.4242], ["N", 0.3333, 1.0, 0.4242], ["N", 0.1667, 0.1667, 0.4242], ["N", 0.3333, 0.5, 0.4242], ["N", 0.5, 0.8333, 0.4242], ["N", 0.5, 0.3333, 0.4242], ["N", 0.6667, 0.6667, 0.4242], ["N", 0.8333, 1.0, 0.4242], ["N", 0.6667, 0.1667, 0.4242], ["N", 0.8333, 0.5, 0.4242], ["N", 0.0, 0.8333, 0.4242], ["N", 1.0, 0.3333, 0.4242], ["Ga", 0.1667, 0.6667, 0.3869], ["Ga", 0.3333, 1.0, 0.3869], ["Ga", 0.1667, 0.1667, 0.3869], ["Ga", 0.3333, 0.5, 0.3869], ["Ga", 0.5, 0.8333, 0.3869], ["Ga", 0.5, 0.3333, 0.3869], ["Ga", 0.6667, 0.6667, 0.3869], ["Ga", 0.8333, 1.0, 0.3869], ["Ga", 0.6667, 0.1667, 0.3869], ["Ga", 0.8333, 0.5, 0.3869], ["Ga", 0.0, 0.8333, 0.3869], ["Ga", 1.0, 0.3333, 0.3869], ["N", 0.0, 0.5, 0.3747], ["N", 0.1667, 0.8333, 0.3747], ["N", 0.0, 0.0, 0.3747], ["N", 0.1667, 0.3333, 0.3747], ["N", 0.3333, 0.6667, 0.3747], ["N", 0.3333, 0.1667, 0.3747], ["N", 0.5, 0.5, 0.3747], ["N", 0.6667, 0.8333, 0.3747], ["N", 0.5, 0.0, 0.3747], ["N", 0.6667, 0.3333, 0.3747], ["N", 0.8333, 0.6667, 0.3747], ["N", 0.8333, 0.1667, 0.3747], ["Ga", 0.0, 0.5, 0.3373], ["Ga", 0.1667, 0.8333, 0.3373], ["Ga", 0.0, 0.0, 0.3373], ["Ga", 0.1667, 0.3333, 0.3373], ["Ga", 0.3333, 0.6667, 0.3373], ["Ga", 0.3333, 0.1667, 0.3373], ["Ga", 0.5, 0.5, 0.3373], ["Ga", 0.6667, 0.8333, 0.3373], ["Ga", 0.5, 0.0, 0.3373], ["Ga", 0.6667, 0.3333, 0.3373], ["Ga", 0.8333, 0.6667, 0.3373], ["Ga", 0.8333, 0.1667, 0.3373], ["N", 0.1667, 0.6667, 0.3251], ["N", 0.3333, 1.0, 0.3251], ["N", 0.1667, 0.1667, 0.3251], ["N", 0.3333, 0.5, 0.3251], ["N", 0.5, 0.8333, 0.3251], ["N", 0.5, 0.3333, 0.3251], ["N", 0.6667, 0.6667, 0.3251], ["N", 0.8333, 1.0, 0.3251], ["N", 0.6667, 0.1667, 0.3251], ["N", 0.8333, 0.5, 0.3251], ["N", 0.0, 0.8333, 0.3251], ["N", 1.0, 0.3333, 0.3251], ["H", 0.3333, 1.0, 0.3056], ["H", 0.1667, 0.1667, 0.3056], ["H", 0.3333, 0.5, 0.3056], ["H", 0.5, 0.8333, 0.3056], ["H", 0.6667, 0.6667, 0.3056], ["H", 0.6667, 0.1667, 0.3056], ["H", 0.8333, 0.5, 0.3056], ["H", 0.0, 0.8333, 0.3056], ["H", 1.0, 0.3333, 0.3056], ["Ga", 0.0112, 0.5029, 0.9983], ["Ga", 0.157, 0.8339, 0.9978], ["Ga", 0.9995, 0.9988, 0.0078], ["Ga", 0.1525, 0.3132, 0.9995], ["Ga", 0.3379, 0.6664, 0.0054], ["Ga", 0.3493, 0.1683, 0.9999], ["Ga", 0.488, 0.504, 0.9948], ["Ga", 0.6774, 0.8307, 0.9988], ["Ga", 0.4911, 0.9886, 0.998], ["Ga", 0.676, 0.3595, 0.9995], ["Ga", 0.8173, 0.6426, 0.9979], ["Ga", 0.8219, 0.1691, 0.9984], ["N", 0.1719, 0.6746, 0.0116], ["N", 0.3282, 0.9926, 0.0118], ["N", 0.1744, 0.1604, 0.0132], ["N", 0.3164, 0.4876, 0.0126], ["N", 0.5097, 0.8328, 0.0123], ["N", 0.5025, 0.3431, 0.0121], ["N", 0.6626, 0.6611, 0.0121], ["N", 0.8336, 0.0063, 0.0121], ["N", 0.6541, 0.1686, 0.0104], ["N", 0.8497, 0.5017, 0.0142], ["N", 0.9862, 0.8227, 0.0116], ["N", 0.9946, 0.3284, 0.0115], ["Ga", 0.1652, 0.6671, 0.0494], ["Ga", 0.3329, 0.999, 0.0489], ["Ga", 0.1705, 0.1687, 0.0504], ["Ga", 0.332, 0.4966, 0.0498], ["Ga", 0.503, 0.8352, 0.0498], ["Ga", 0.501, 0.3356, 0.049], ["Ga", 0.666, 0.6652, 0.0488], ["Ga", 0.8308, 0.0011, 0.0499], ["Ga", 0.6639, 0.1677, 0.0482], ["Ga", 0.8352, 0.4999, 0.0501], ["Ga", 0.9976, 0.8286, 0.0496], ["Ga", 0.9989, 0.3333, 0.0488], ["N", 0.0, 0.5, 0.0618], ["N", 0.1667, 0.8333, 0.0618], ["N", 0.0, 0.0, 0.0618], ["N", 0.1667, 0.3333, 0.0618], ["N", 0.3333, 0.6667, 0.0618], ["N", 0.3333, 0.1667, 0.0618], ["N", 0.5, 0.5, 0.0618], ["N", 0.6667, 0.8333, 0.0618], ["N", 0.5, 0.0, 0.0618], ["N", 0.6667, 0.3333, 0.0618], ["N", 0.8333, 0.6667, 0.0618], ["N", 0.8333, 0.1667, 0.0618], ["Ga", 0.0, 0.5, 0.0992], ["Ga", 0.1667, 0.8333, 0.0992], ["Ga", 0.0, 0.0, 0.0992], ["Ga", 0.1667, 0.3333, 0.0992], ["Ga", 0.3333, 0.6667, 0.0992], ["Ga", 0.3333, 0.1667, 0.0992], ["Ga", 0.5, 0.5, 0.0992], ["Ga", 0.6667, 0.8333, 0.0992], ["Ga", 0.5, 0.0, 0.0992], ["Ga", 0.6667, 0.3333, 0.0992], ["Ga", 0.8333, 0.6667, 0.0992], ["Ga", 0.8333, 0.1667, 0.0992], ["N", 0.1667, 0.6667, 0.1114], ["N", 0.3333, 1.0, 0.1114], ["N", 0.1667, 0.1667, 0.1114], ["N", 0.3333, 0.5, 0.1114], ["N", 0.5, 0.8333, 0.1114], ["N", 0.5, 0.3333, 0.1114], ["N", 0.6667, 0.6667, 0.1114], ["N", 0.8333, 1.0, 0.1114], ["N", 0.6667, 0.1667, 0.1114], ["N", 0.8333, 0.5, 0.1114], ["N", 0.0, 0.8333, 0.1114], ["N", 1.0, 0.3333, 0.1114], ["Ga", 0.1667, 0.6667, 0.1487], ["Ga", 0.3333, 1.0, 0.1487], ["Ga", 0.1667, 0.1667, 0.1487], ["Ga", 0.3333, 0.5, 0.1487], ["Ga", 0.5, 0.8333, 0.1487], ["Ga", 0.5, 0.3333, 0.1487], ["Ga", 0.6667, 0.6667, 0.1487], ["Ga", 0.8333, 1.0, 0.1487], ["Ga", 0.6667, 0.1667, 0.1487], ["Ga", 0.8333, 0.5, 0.1487], ["Ga", 0.0, 0.8333, 0.1487], ["Ga", 1.0, 0.3333, 0.1487], ["N", 0.0, 0.5, 0.161], ["N", 0.1667, 0.8333, 0.161], ["N", 0.0, 0.0, 0.161], ["N", 0.1667, 0.3333, 0.161], ["N", 0.3333, 0.6667, 0.161], ["N", 0.3333, 0.1667, 0.161], ["N", 0.5, 0.5, 0.161], ["N", 0.6667, 0.8333, 0.161], ["N", 0.5, 0.0, 0.161], ["N", 0.6667, 0.3333, 0.161], ["N", 0.8333, 0.6667, 0.161], ["N", 0.8333, 0.1667, 0.161], ["Ga", 0.0, 0.5, 0.1983], ["Ga", 0.1667, 0.8333, 0.1983], ["Ga", 0.0, 0.0, 0.1983], ["Ga", 0.1667, 0.3333, 0.1983], ["Ga", 0.3333, 0.6667, 0.1983], ["Ga", 0.3333, 0.1667, 0.1983], ["Ga", 0.5, 0.5, 0.1983], ["Ga", 0.6667, 0.8333, 0.1983], ["Ga", 0.5, 0.0, 0.1983], ["Ga", 0.6667, 0.3333, 0.1983], ["Ga", 0.8333, 0.6667, 0.1983], ["Ga", 0.8333, 0.1667, 0.1983], ["N", 0.1667, 0.6667, 0.2105], ["N", 0.3333, 1.0, 0.2105], ["N", 0.1667, 0.1667, 0.2105], ["N", 0.3333, 0.5, 0.2105], ["N", 0.5, 0.8333, 0.2105], ["N", 0.5, 0.3333, 0.2105], ["N", 0.6667, 0.6667, 0.2105], ["N", 0.8333, 1.0, 0.2105], ["N", 0.6667, 0.1667, 0.2105], ["N", 0.8333, 0.5, 0.2105], ["N", 0.0, 0.8333, 0.2105], ["N", 1.0, 0.3333, 0.2105], ["H", 0.3333, 1.0, 0.23], ["H", 0.1667, 0.1667, 0.23], ["H", 0.3333, 0.5, 0.23], ["H", 0.5, 0.8333, 0.23], ["H", 0.6667, 0.6667, 0.23], ["H", 0.6667, 0.1667, 0.23], ["H", 0.8333, 0.5, 0.23], ["H", 0.0, 0.8333, 0.23], ["H", 1.0, 0.3333, 0.23], ["Sr", 0.6476, 0.9641, 0.9391], ["Sr", 0.8897, 0.7287, 0.7787], ["O", 0.8308, 0.7125, 0.5729], ["O", 0.8209, 0.3004, 0.7249], ["Sr", 0.9793, 0.6336, 0.9325], ["O", 0.4631, 0.5171, 0.5717], ["O", 0.5304, 0.5397, 0.8405], ["O", 0.8399, 0.1221, 0.7858], ["La", 0.6531, 0.6286, 0.9394], ["Sr", 0.2441, 0.4895, 0.5938], ["Sr", 0.9783, 0.9696, 0.943], ["O", 0.0602, 0.3071, 0.844], ["Sr", 0.8469, 0.7401, 0.6482], ["La", 0.4993, 0.7208, 0.822], ["La", 0.7105, 0.7041, 0.7123], ["N", 0.6775, 0.777, 0.6722], ["N", 0.622, 0.9337, 0.8492], ["O", 0.8494, 0.3815, 0.9145], ["Sr", 0.6415, 0.3526, 0.7125], ["O", 0.4241, 0.2393, 0.7341], ["O", 0.6541, 0.5395, 0.6231], ["O", 0.1116, 0.8457, 0.9639], ["O", 0.1062, 0.2641, 0.734], ["O", 0.5376, 0.0776, 0.9096], ["La", 0.0474, 0.3464, 0.6525], ["Sr", 0.6571, 0.9074, 0.7659], ["O", 0.7701, 0.5565, 0.7427], ["O", 0.9445, 0.9832, 0.8528], ["Sr", 0.3071, 0.6407, 0.9398], ["N", 0.2103, 0.4027, 0.9163], ["Sr", 0.7658, 0.8514, 0.8829], ["O", 0.2892, 0.3035, 0.7798], ["La", 0.3052, 0.3203, 0.7099], ["Sr", 0.5466, 0.4881, 0.7658], ["O", 0.6603, 0.7186, 0.7884], ["O", 0.1512, 0.5448, 0.6787], ["O", 0.1405, 0.8081, 0.5725], ["N", 0.6427, 0.2655, 0.8546], ["O", 0.5317, 0.7339, 0.911], ["La", 0.3088, 0.9715, 0.9377], ["O", 0.7865, 0.1737, 0.9641], ["Sr", 0.6702, 0.3468, 0.6488], ["La", 0.7615, 0.204, 0.8851], ["La", 0.6951, 0.4537, 0.8275], ["N", 0.4602, 0.5614, 0.7249], ["O", 0.8536, 0.7588, 0.918], ["O", 0.3489, 0.9703, 0.853], ["Sr", 0.4382, 0.2004, 0.8812], ["O", 0.2728, 0.207, 0.8548], ["O", 0.0667, 0.5207, 0.9641], ["Sr", 0.226, 0.7282, 0.6456], ["Sr", 0.0968, 0.1825, 0.8836], ["O", 0.9413, 0.5664, 0.8041], ["N", 0.6127, 0.9336, 0.5656], ["La", 0.3601, 0.1431, 0.7736], ["O", 0.2405, 0.3451, 0.6287], ["O", 0.067, 0.4948, 0.5664], ["Sr", 0.9057, 0.1417, 0.7095], ["La", 0.9917, 0.3148, 0.9389], ["Sr", 0.1443, 0.974, 0.8369], ["La", 0.5388, 0.0741, 0.8238], ["Sr", 0.8124, 0.3387, 0.7729], ["O", 0.3171, 0.1463, 0.5725], ["O", 0.8, 0.1968, 0.6454], ["N", 0.7205, 0.3427, 0.5762], ["O", 0.2312, 0.7663, 0.9141], ["O", 0.7356, 0.8421, 0.9651], ["Sr", 0.978, 0.5447, 0.7121], ["Sr", 0.0305, 0.0942, 0.7665], ["O", 0.2081, 0.0987, 0.918], ["O", 0.8299, 0.924, 0.735], ["O", 0.2362, 0.5548, 0.8034], ["O", 0.0509, 0.5181, 0.6221], ["N", 0.5837, 0.2953, 0.7953], ["Sr", 0.3448, 0.9773, 0.5962], ["La", 0.6278, 0.9237, 0.6508], ["O", 0.8656, 0.0769, 0.9098], ["O", 0.4632, 0.8842, 0.7924], ["O", 0.1436, 0.9189, 0.6288], ["O", 0.4, 0.1741, 0.9658], ["La", 0.9385, 0.5636, 0.5889], ["N", 0.1377, 0.9489, 0.7872], ["Sr", 0.2127, 0.7543, 0.7822], ["O", 0.4461, 0.7063, 0.6213], ["La", 0.5215, 0.3522, 0.591], ["O", 0.8068, 0.9182, 0.6146], ["N", 0.9921, 0.1576, 0.5603], ["O", 0.315, 0.6396, 0.8557], ["La", 0.3148, 0.308, 0.9416], ["O", 0.5216, 0.41, 0.9153], ["La", 0.631, 0.7419, 0.5925], ["Sr", 0.2284, 0.4731, 0.7591], ["Sr", 0.4101, 0.5173, 0.8837], ["Sr", 0.8011, 0.1447, 0.5943], ["La", 0.2597, 0.1598, 0.6476], ["O", 0.4274, 0.8671, 0.6707], ["N", 0.7667, 0.2779, 0.8418], ["O", 0.1116, 0.2037, 0.6771], ["O", 0.1809, 0.6491, 0.7407], ["La", 0.859, 0.1008, 0.8297], ["Sr", 0.2927, 0.3634, 0.8238], ["La", 0.4055, 0.8438, 0.88], ["Sr", 0.6422, 0.2937, 0.9415], ["La", 0.0851, 0.5155, 0.8358], ["O", 0.1038, 0.2269, 0.9673], ["Sr", 0.0236, 0.9493, 0.5904], ["Sr", 0.4775, 0.5417, 0.652], ["N", 0.7379, 0.5094, 0.9685], ["Sr", 0.3517, 0.7033, 0.706], ["O", 0.4441, 0.9104, 0.9651], ["O", 0.4492, 0.3193, 0.6738], ["O", 0.7999, 0.556, 0.6815], ["O", 0.4575, 0.1889, 0.6235]]}, "definitions": "The barrier for holes is the channel's valence edge less the insulator's, and that for electrons is the insulator's conduction edge less the channel's. By our own rule, the glass's valence edge passes over one filled level for every 20 anions, which in oxides usually puts it 0.2 to 0.7 eV under the highest, and with nitrogen can put it further. Its conduction edge passes over up to as many empty levels that are spread over fewer than ten atoms.", "run_times": ["r²SCAN and HSE06 on the channel's crystal (4 atoms): 11 s on 16 vCPUs (Intel Xeon).", "melt, quench and vibrations of the glass with PET-MAD, 6 runs (94 atoms): 2,348 to 2,632 s each on 4 vCPUs (AMD EPYC).", "r²SCAN relaxation of the glass in the DFT code, 6 runs (94 atoms): 159 to 2,312 s each on 16 vCPUs (AMD EPYC, Intel Xeon).", "levels of the glass in the DFT code, once with HSE06 and twice with dielectric-dependent PBE0, 6 runs (94 atoms): 285 to 1,768 s each on 16 vCPUs (AMD EPYC, Intel Xeon).", "melt and quench of the insulator on the channel with PET-MAD, 10 runs (281 atoms): 845 to 4,415 s each on 16 vCPUs (AMD EPYC, Intel Xeon).", "r²SCAN relaxation of the stack in the DFT code, 10 runs (371 atoms): 680 to 1,372 s each on 16 vCPUs (AMD EPYC, Intel Xeon)."]}